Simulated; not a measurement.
{"formula": "Ag2CuAsO4", "space_group": "P1", "property": "point defect", "of": {"defect": "Cu on Ag's site", "site": ["Ag", "1a", 0, 0, 0]}, "method": {"name": "r²SCAN supercell at one k-point, searched from several starting structures in PBEsol, corrected for its size, and set against HSE06's band edges", "program": "VASP 6.6.1, with our DFT code for the band edges and the permittivity, and pydefect 0.10.1 for the correction", "known_error": "This sort of defect wasn't checked systematically, but donors' levels deeper than 0.1 eV were 0.4 eV from measured ones on average, and anion vacancies' 0.6 eV; formation energies were 0.5 eV off for Schottky and Frenkel pairs, nearly all in halides, and a like calculation of neutral oxygen vacancies was 0.8 eV off."}, "notes": ["Where Cu has a partly filled d or f shell, its levels are less sure, since r²SCAN misplaces such a shell.", "An electron that might trap itself beside it wasn't sought. Only the nearest neighbours are listed, so longer bonds may be left out.", "The remaining notes are on the crystal's structure and ground state.", "r²SCAN binds monovalent Cu in oxides too weakly against divalent Cu and the metal, by about 0.1 eV for each Cu atom in our test against measurement. So it makes Cu₂O unstable against CuO and Cu, though the real one is stable.", "r²SCAN puts Cu's and Ag's filled d levels too high, so such a compound's gap is typically 0.8 to 1.5 eV too narrow, and can close."], "caution": "Some of these results are doubtful; see the notes after them.", "values": {"host_band_gap_eV": 1.1, "stable_charges": null, "transition_levels": [{"charges": "+1/0", "above_valence_band_eV": null, "below_conduction_band_eV": null}], "formation_energy_with_fermi_level_at_valence_band_top_eV": {"+1": null, "0": 0.76}, "formation_energy_with_fermi_level_in_mid_gap_eV": null, "growth_for_these_energies": {"favours_the_defect": "most", "chemical_potentials_from_elements_at_0_K_eV": {"Cu": -0.65, "Ag": 0.0}, "in_equilibrium_with": ["the phases into which the crystal would decompose, in its place", "elemental Ag", "solid AgCu₄(AsO₄)₃ from the Materials Project", "solid Ag₃AsO₄ (structure by analogy)"]}, "unpaired_electrons": {"+1": 1, "0": 0}}, "structure": {"cell": {"a": 4.998, "b": 5.058, "c": 5.294, "alpha": 63.7, "beta": 64.95, "gamma": 85.22}, "sites": [["Ag", "1a", 0, 0, 0], ["Ag", "1a", 0.1661, 0.7502, 0.5344], ["Cu", "1a", 0.3814, 0.6061, 0.9755], ["As", "1a", 0.7407, 0.3126, 0.4837], ["O", "1a", 0.0924, 0.2628, 0.2618], ["O", "1a", 0.5272, 0.9908, 0.6308], ["O", "1a", 0.6147, 0.5976, 0.2576], ["O", "1a", 0.753, 0.3794, 0.7667]], "relaxed_in": "r²SCAN", "starting_structure": "a calculated one from the Alexandria database"}, "ground_state": {"method": "r²SCAN", "program": "our DFT code", "energy_above_hull_meV_per_atom": 71, "magnetic_order": "none"}, "notes_on_the_results": {"notes": ["Charges from +2 to −2 were calculated, in a supercell of 64 atoms whose images lie 10.1 Å apart. There, at one mean-value k-point, away from Γ, VASP relaxed 16 defect structures with PBEsol, and then, with r²SCAN, the best at each charge that the defect held. A relaxation stops, often at its first step in the second functional, once it is predicted to gain under 4 meV more in the first or 8 meV in the second, and that gain is counted. One that runs out of steps may have up to 50 meV left. The size correction (after Kumagai and Oba) uses a static permittivity of 10.7 to 12.7 by axis. Of two sites it is on the one that is lowest at a charge of 0, by 0.17 eV in PBEsol. Its other charges were started only there, and on another site its levels may differ.", "Aligned by the mean electrostatic potential, HSE06's valence-band top lies 0.74 eV below r²SCAN's, and its conduction-band bottom 0.04 eV above r²SCAN's, whose gap is 0.31 eV with the supercell's settings. Unless it is said below, a deep level stays put while those edges move, so its depth changes by that edge's shift.", "At a charge of 0, it has 4 O at 2.03 to 2.56 Å and 1 Cu at 2.55 Å, where Ag had 4 O at 2.35 to 2.54 Å and 1 Cu at 2.65 Å, and lies 0.3 Å off the site. At a charge of +1, with one unpaired electron and 58% of the atoms' spin on two Cu, it has 4 O at 1.99 to 2.60 Å and 1 Cu at 2.56 Å, where Ag had 4 O at 2.35 to 2.54 Å and 1 Cu at 2.65 Å, and lies 0.3 Å off the site.", "These energies put the crystal 71 meV per atom above its competing phases of other formulas, so it is taken as level with them, which narrows the chemical potentials' range or fixes them.", "The following capture's numbers are only for information, and aren't settled, since the energy of one of its two charges isn't. At a charge of 0 the defect can capture a hole from the valence-band top, which frees 0.84 eV. The energy that the atoms then give to phonons is uncertain, since before they move the captured carrier may lie partly in a band, so it isn't given, and nor is what follows from it. Any error in HSE06's gap passes into these energies. Transitions within Cu's own d or f shells weren't calculated. The hole is taken from its band's edge, though by this method it first traps itself in this crystal, by perhaps 0.17 eV, which would lower the zero-phonon line by as much.", "This method gives each carrier all of its band edge's move from r²SCAN to HSE06, or none of it, though a carrier may really take a part. Carriers that several atoms near the defect share are given none, which may leave the calculated state too low at a charge of +1. So the energy at a charge of +1 turns on that, and isn't settled. That leaves the list of stable charges, the formation energy in mid-gap and the level (+1/0) unsettled.", "These numbers aren't settled, and are only for information. The charges that came out stable are +1 and 0. With the Fermi level at the valence-band top, the formation energy came out at −0.08 eV at a charge of +1. Counted from the valence-band top, the runs put the level (+1/0) at 0.83 eV. In mid-gap the formation energy came out at 0.47 eV.", "O₂ is taken as no richer than at 1000 K and 1 bar, and all else is at 0 K. No growth is in equilibrium with so unstable a crystal. Its own atoms' chemical potentials are on average 0.07 eV higher than those that are used, and one element's may be many times that, which would shift the formation energies, but not the levels."]}, "run_times": {"this_property": ["Our DFT code, r²SCAN single point (8 atoms, 100 k-points): 7 s on 4 vCPUs (Intel Xeon 6975P-C).", "Our DFT code, HSE06 single point with band energies (8 atoms, 150 k-points, bands at 2 k-points): 2.1 min on 16 vCPUs (AMD EPYC).", "Our DFT code, r²SCAN single point with band energies (8 atoms, 180 k-points, bands at 4 k-points): 24 s on 4 vCPUs (Intel Xeon 6975P-C).", "Our DFT code, r²SCAN DFPT Γ-point phonons, permittivity and Born charges with their ground state (8 atoms, 216 k-points, further k-points of its own for the field's response): 1.9 min on 16 vCPUs (AMD EPYC).", "pydefect, finite-size charge corrections, 20 runs: 2 to 6 s each on 4 vCPUs, summing to 51 s.", "Its runs, timed or not, include those on the perfect crystal, and any on an element, but not those behind its hull of competing phases."]}}